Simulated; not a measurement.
{"formula": "La2NiZn5", "space_group": "Cmcm", "property": "orbital make-up of the electronic states", "method": {"name": "r²SCAN, with Löwdin's projections of the states", "program": "our DFT code", "known_error": "In our tests on 61 crystals, our DFT code and VASP agreed within 0.05 eV on a centre and 1 point on a share nine times in ten, but another choice of orbitals often changes a share by 10 to 60% of itself, and typically moves a centre by 0.1 eV, or by 0.3 for an early metal's d and 0.7 for a metal's p."}, "notes": ["Our DFT code projects the states on free atoms' orbitals, made orthogonal by Löwdin's method, and our own script averages over energy, so counts and shares are approximate.", "A shell's centre is the mean energy of the middle 80% of its filled states, over all its element's atoms, and its marks are the means around their 10% and 90% points. Its count includes its share of the bonds, so a formally empty shell has one too.", "In our tests against measurement (in arXiv:1505.05245 and arXiv:2007.11150), r²SCAN put the d states of Zn and Cd 1.6 to 3.2 eV too high.", "Energies are from the Fermi level, and states are counted down to −12 eV, or −17 for La 5d and Zn 3d. A shell may have gaps between its marks, so its centre is a mean and needn't be a level. Weight in a distant band can pull a mark far out, and the centre too.", "Densities of states are of both spins, and are converged to about 5%, except beside narrow peaks and in dips. Those at the Fermi level are averaged over about 0.1 eV, so beside a steep edge they take in its tail.", "The d shell of La is wide enough to take in part of the neighbours' states, so its weight in the filled states and at the Fermi level can be too high.", "The f shell of La is empty in the free atom, so its count is mixed in from other states, and its weight in the filled states and at the Fermi level depends much on the projection."], "caution": "Some of these results are doubtful; see the notes after them.", "structure": {"cell": {"a": 4.347, "b": 16.143, "c": 9.005}, "sites": [["La", "4a", 0, 0, 0], ["La", "4c", 0, 0.1911, 0.25], ["Ni", "4c", 0, 0.5595, 0.25], ["Zn", "4c", 0, 0.4063, 0.25], ["Zn", "8f", 0, 0.1878, 0.6115], ["Zn", "8f", 0, 0.3497, 0.5167]], "relaxed_in": "r²SCAN", "starting_structure": "a calculated one from the Alexandria database"}, "values": {"filled_shells": {"La 5d": {"electrons_per_atom": 2.8, "centre_eV": -2.04, "lower_mark_eV": -5.7, "upper_mark_eV": -0.3}, "La 4f": {"electrons_per_atom": 0.2, "centre_eV": -1.28, "lower_mark_eV": -4.3, "upper_mark_eV": -0.2}, "Ni 3d": {"electrons_per_atom": 8.9, "centre_eV": -1.53, "lower_mark_eV": -2.0, "upper_mark_eV": -0.9}, "Zn 3d": {"electrons_per_atom": 10.0, "centre_eV": -7.35, "lower_mark_eV": -7.8, "upper_mark_eV": -6.9}}, "states_at_the_fermi_level_per_eV_per_atom": 0.62, "mean_states_per_eV_per_atom_in_ranges_from_the_fermi_level": {"−1.5 to 0 eV": 0.75, "−0.3 to 0 eV": 0.63, "0 to 0.3 eV": 0.59, "0 to 1.5 eV": 0.55}, "shares_at_the_fermi_level_percent": {"La 5d": 43, "Ni 3d": 8, "La 4f": 5, "Zn 3d": 1, "the rest": 43}, "states_at_the_fermi_level_per_eV_per_atom_of_its_element": {"La 5d": 1.06, "La 4f": 0.12, "Ni 3d": 0.39, "Zn 3d": 0.009}}, "ground_state": {"method": "r²SCAN", "program": "our DFT code", "energy_above_hull_meV_per_atom": 74, "magnetic_order": "none"}, "notes_on_the_results": {"notes": ["Within 1.5 eV of the Fermi level the density of states, per eV and atom and averaged over about 0.1 eV, is highest (1.90) at the lower end of that range. Within 1.5 eV of the Fermi level it is lowest (0.37) at +1.20 eV.", "The rest of the states lies in shells that aren't named, such as most elements' outer s, or in no orbital, as between the atoms. At the Fermi level it is so large that the named shells are a poor description. Most metals' empty p shells aren't projected on, so their neighbours' counts and shares take in part of that weight."]}, "run_times": {"this_property": ["Our DFT code, r²SCAN single point with density of states (16 atoms, 324 k-points, 2,048-point k-mesh for the density of states): 2.3 min on 16 vCPUs (Intel Xeon)."]}}